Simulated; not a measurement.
{"formula": "Hf2Pd2Ga3", "space_group": "C2/m", "property": "electric field gradients and quadrupole couplings", "method": {"name": "r²SCAN", "program": "our DFT code", "known_error": "In our tests on 74 crystals, 83 quadrupole couplings of various elements lay typically 10% from the measured ones, and within 25% four times in five, though small ones can be far off."}, "notes": ["The gradients are for atoms at rest. Vzz is the tensor's principal value of largest size. A coupling is the size of eQVzz/h, for the isotope's tabulated quadrupole moment Q (Stone, IAEA, INDC(NDS)-0833, 2021). A site's number counts its element's sites in the structure's order.", "Spin–orbit coupling is left out, which can move the gradients at and beside Hf. In our tests it moved some heavy elements' by next to nothing, and Bi's in Bi₂Se₃ by over half.", "The gradient at Pd is what is left of large parts that cancel. In our repeats of gradients over 0.3 × 10²¹ V/m² that passed our other checks, our DFT code's and VASP's sizes differed by over a quarter at 3 of 36 sites of Pd and 12 of 55 of Pt."], "caution": "Some of these results are doubtful; see the notes after them.", "values": {"sites": {"Hf": {"Vzz_1e21_V_per_m2": -1.89, "asymmetry": 0.85, "isotope": "177Hf", "quadrupole_coupling_size_MHz": 154, "highest_NQR_line_MHz": 30.5}, "Pd": {"Vzz_1e21_V_per_m2": -5.14, "asymmetry": 0.07, "isotope": "105Pd", "quadrupole_coupling_size_MHz": 82.1, "highest_NQR_line_MHz": 24.6}, "Ga1": {"Vzz_1e21_V_per_m2": -2.99, "asymmetry": 0.14, "Vzz_axis": "at 77° to its shortest bond (to Ga)", "isotope": "69Ga", "quadrupole_coupling_size_MHz": 12.4, "highest_NQR_line_MHz": 6.21}, "Ga2": {"Vzz_1e21_V_per_m2": -5.52, "asymmetry": 0.42, "Vzz_axis": "at 80° to its shortest bond (to Pd)", "isotope": "69Ga", "quadrupole_coupling_size_MHz": 22.8, "highest_NQR_line_MHz": 11.7}}}, "structure": {"cell": {"a": 9.738, "b": 3.926, "c": 6.694, "beta": 114.3}, "sites": [["Hf", "4i", 0.364, 0, 0.2306], ["Pd", "4i", 0.1142, 0, 0.4272], ["Ga", "2a", 0, 0, 0], ["Ga", "4i", 0.3418, 0, 0.7895]], "relaxed_in": "r²SCAN", "starting_structure": "a calculated one from the Alexandria database"}, "ground_state": {"method": "r²SCAN", "program": "our DFT code", "energy_above_hull_meV_per_atom": 77, "magnetic_order": "none"}, "notes_on_the_results": {"notes": ["By Löwdin's projections, Ga1's p orbital along the axis of Vzz holds 0.91 electrons, and the two across it 0.76 each on average; Ga2's p orbital along the axis of Vzz holds 0.97 electrons, and the two across it 0.78 each on average. These counts move charge from anions to cations, so they compare only between sites with like neighbours, and to about 0.03 electron. In our tests an imbalance of under 0.2 electron followed the gradient poorly.", "At Hf and Pd, a coarser mesh of k-points may change the gradient by up to a quarter, or by 0.04 × 10²¹ V/m² where it is small.", "Where the asymmetry is near 1, Vzz's sign and axis say little."]}, "run_times": {"this_property": ["Our DFT code, r²SCAN single point with electric field gradients, 2 runs (7 atoms): 22 s (1,728 k-points) and 32 s (3,600 k-points) on 16 vCPUs (AMD EPYC).", "Our DFT code, r²SCAN single point (7 atoms, 864 k-points): 45 s on 16 vCPUs (Intel Xeon).", "Together these used 26 vCPU-minutes."]}}